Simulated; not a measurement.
{"property": "charge levels of a point defect", "host": "4H-SiC", "formula": "SiC", "space_group": "P6_3mc", "defect": "Mg on a site of Si", "symbol": "Mg_Si", "method": "The defects' values and the gaps are calculated by DFT, and not measured. The main ones are the hybrid HSE06's, with r²SCAN's beside them where those were obtained. The program is the DFT code, a plane-wave PAW code, at 420 eV, with one mean-value k-point in each supercell. In every functional the cell is held at r²SCAN's lattice, and the host's sites and the distances between them are r²SCAN's. At each charge r²SCAN relaxed many starts in the small cell (sites, bonds made or broken, spins and random moves), and the best of those in the main cell. HSE06 then relaxed the best few at the charges that might be stable, with further starts where a carrier might settle on one atom. In the main cell the lowest states' energies add r²SCAN's change from that k-point to a 2×2×2 mesh. Charged cells have Kumagai and Oba's correction (Phys. Rev. B 89, 195205), by our own code, with the static permittivity. Band edges are the perfect crystal's in the same functional, a hybrid's from a coarse mesh plus r²SCAN's change to a fine one, and they aren't shifted to the measured gap. As a check of the size, r²SCAN's lowest structures were relaxed again in the large cell. There is no spin–orbit coupling, dispersion term or vibrational energy. Each run's spin is collinear and fixed. Open shells with no net spin were tried only on dangling bonds in a covalent crystal, or where some moments had turned over by themselves. Holes on separate anions were mostly tried only with parallel spins, so their net spin is undecided.", "known_error": "Against 60 measured levels of pairs, most of them in Si and none a deep one in an oxide, this method's HSE06 missed by 0.09 eV on average and by at most 0.42, so close levels or spins may be in the wrong order, and 14 of the 60 came out metastable or at or beyond a band's edge. Against 18 measured binding energies HSE06 missed by 0.21 eV on average and by at most 0.74, nearly always binding too strongly. Other functionals' values weren't checked against measurements. Levels in wide-gap oxides and nitrides are probably less sure, since they move with the share of exact exchange. The large cell moved about 95% of r²SCAN's levels and bindings by 0.09 eV or less, though it tends to move a layered host's further. Searching 61 defects again, with three times the random moves, found a lower state in HSE06 for 5 of them, by 0.2 to 0.5 eV, and at 7 of 183 stable charges.", "definitions": "Each charge has the lowest sites, shape and spin that were found for it, so a level may join states on unlike sites. Levels are thermodynamic. Stable charges, structures and unlabelled values are HSE06's. A level at or just beyond an edge is of a localised state, and may lie inside the real gap, above all where HSE06's is too narrow. Another functional's values are for the same charges, from its own valence band, and may lie outside its own gap. They're left out where no such state was obtained in it, or its lowest isn't counted. A state isn't counted if a carrier has over 30% of its weight spread on the far half of the atoms, so shallow, hydrogen-like levels are missing, and such a donor or acceptor shows as charged across the gap. Nor is one in which the host breaks down at an extreme charge, by joining its anions with more holes than the parts bring or by further atoms leaving their sites, though most that have a milder charge's shape do count, as do most pairs with v_O at +2. Such states weren't searched in full. A state's energy is its cell's less the perfect cell's, with its electrons exchanged at the valence band's top and no reservoir for its atoms. Its nearest atoms are in Å from its middle. An atom's moment is the spin in its share of the cell, which can be a neighbour's dangling bond's. A small v is a vacancy.", "notes_with_values_in_HSE06_unless_they_name_another_method": [], "band_gap_eV": {"HSE06": 3.14, "r2SCAN": 2.6}, "stable_charges_in_HSE06": [1, 0, -1, -2], "charge_transition_levels": [{"transition": "(+1/0)", "above_valence_band_eV": {"HSE06": 0.32, "r2SCAN": 0.02, "r2SCAN_in_the_large_cell": 0.07}, "below_conduction_band_in_HSE06_eV": 2.82}, {"transition": "(0/-1)", "above_valence_band_eV": {"HSE06": 0.69, "r2SCAN": 0.43, "r2SCAN_in_the_large_cell": 0.44}, "below_conduction_band_in_HSE06_eV": 2.45}, {"transition": "(-1/-2)", "above_valence_band_eV": {"HSE06": 1.15, "r2SCAN": 0.88, "r2SCAN_in_the_large_cell": 0.84}, "below_conduction_band_in_HSE06_eV": 1.99}], "states": [{"method": "HSE06, with r²SCAN's change to the finer mesh in its energy", "charge": 2, "stable_for_fermi_levels_eV": null, "net_spin_μB": 0, "structure": "One Mg lies on a 4-fold site of Si, with 4 C at 2.06 to 2.19 Å.", "energy_eV": {"HSE06": -1281.953}, "of_which_Kumagai_Oba_correction_eV": 0.509}, {"method": "HSE06, with r²SCAN's change to the finer mesh in its energy", "charge": 1, "stable_for_fermi_levels_eV": [0.0, 0.32], "net_spin_μB": 3, "structure": "One Mg lies on a 4-fold site of Si, with 4 C at 2.11 to 2.16 Å. Its largest moments, in μB, are 0.49 on C, 0.49 on C, 0.47 on C, 0.45 on C and 0.17 on Mg.", "energy_eV": {"HSE06": -1283.028}, "of_which_Kumagai_Oba_correction_eV": 0.149, "nearest_atoms": ["Mg 0.00 0.00 0.00", "C 0.00 2.01 -0.65", "C 1.74 -1.00 -0.65", "C -1.75 -1.01 -0.65", "C 0.00 0.00 2.16"], "next_state_found": {"method": "HSE06, with r²SCAN's change to the finer mesh in its energy", "higher_by_eV": {"HSE06": 0.17}, "net_spin_μB": 1, "structure": "One Mg lies on a 4-fold site of Si, with 4 C at 2.11 to 2.15 Å. Its largest moments, in μB, are -0.54 on C, 0.42 on C, 0.39 on C and 0.38 on C. With opposed moments it may be a broken-symmetry stand-in, in which case the true spin state and the gaps to other spins may differ."}}, {"method": "HSE06, with r²SCAN's change to the finer mesh in its energy", "charge": 0, "stable_for_fermi_levels_eV": [0.32, 0.69], "net_spin_μB": 2, "structure": "One Mg lies on a 4-fold site of Si, with 4 C at 2.05 to 2.15 Å. Its largest moments, in μB, are 0.49 on C, 0.42 on C, 0.34 on C and 0.11 on Mg.", "energy_eV": {"HSE06": -1282.709}, "of_which_Kumagai_Oba_correction_eV": 0, "nearest_atoms": ["Mg 0.00 0.00 0.00", "C 0.01 0.01 2.05", "C 0.00 -1.98 -0.72", "C -1.73 1.01 -0.73", "C 1.75 1.02 -0.73"], "next_state_found": {"method": "HSE06, with r²SCAN's change to the finer mesh in its energy", "higher_by_eV": {"HSE06": 0.05}, "net_spin_μB": 2, "structure": "One Mg lies on a 4-fold site of Si, with 4 C at 2.05 to 2.17 Å. Its largest moments, in μB, are 0.55 on C, 0.49 on C, 0.20 on C and 0.12 on Mg."}}, {"method": "HSE06, with r²SCAN's change to the finer mesh in its energy", "charge": -1, "stable_for_fermi_levels_eV": [0.69, 1.15], "net_spin_μB": 1, "structure": "One Mg lies on a 4-fold site of Si, with 4 C at 2.06 to 2.19 Å. Its largest moments, in μB, are 0.53 on C.", "energy_eV": {"HSE06": -1282.02}, "of_which_Kumagai_Oba_correction_eV": 0.177, "nearest_atoms": ["Mg 0.00 0.00 0.00", "C 1.71 0.93 -0.69", "C -1.72 0.93 -0.69", "C -0.01 -0.06 2.08", "C -0.01 -2.07 -0.71"], "next_state_found": {"method": "HSE06, with r²SCAN's change to the finer mesh in its energy", "higher_by_eV": {"HSE06": 0.06}, "net_spin_μB": 1, "structure": "One Mg lies on a 4-fold site of Si, with 4 C at 2.06 to 2.19 Å. Its largest moments, in μB, are 0.54 on C."}}, {"method": "HSE06, with r²SCAN's change to the finer mesh in its energy", "charge": -2, "stable_for_fermi_levels_eV": [1.15, 3.14], "net_spin_μB": 0, "structure": "One Mg lies on a 4-fold site of Si, with 4 C at 2.08 to 2.10 Å.", "energy_eV": {"HSE06": -1280.868}, "of_which_Kumagai_Oba_correction_eV": 0.677, "nearest_atoms": ["Mg 0.00 0.00 0.00", "C -1.71 0.98 -0.67", "C 0.00 -1.97 -0.67", "C 1.71 0.99 -0.67", "C 0.00 0.00 2.10"], "next_state_found": {"method": "HSE06, with r²SCAN's change to the finer mesh in its energy", "higher_by_eV": {"HSE06": 0.09}, "net_spin_μB": 0, "structure": "One Mg lies on a 4-fold site of Si, with 4 C at 2.07 to 2.08 Å."}}], "search": {"charges_tried": [-4, -3, -2, -1, 0, 1, 2], "r2SCAN_relaxations_in_the_small_cell": 346, "r2SCAN_relaxations_in_the_main_cell": 21, "HSE06_relaxations": 11}, "host_crystal": {"lattice": "relaxed in r²SCAN", "primitive_cell_Å": ["3.0775 0.0000 0.0000", "-1.5388 2.6652 0.0000", "0.0000 0.0000 10.0765"], "atoms_Å": ["Si 0.0000 0.0000 10.0762", "Si 0.0000 0.0000 5.0380", "Si 0.0000 1.7768 2.5194", "Si 1.5388 0.8884 7.5577", "C 0.0000 0.0000 1.8885", "C 0.0000 0.0000 6.9268", "C 0.0000 1.7768 4.4143", "C 1.5388 0.8884 9.4526"], "static_permittivity_in_r2SCAN_xx_yy_zz": [9.7, 9.7, 10.4], "supercells": {"small": {"atoms": 96, "nearest_image_Å": 10.7}, "main": {"atoms": 160, "nearest_image_Å": 12.3, "matrix": [[0, 4, 0], [2, -1, -1], [-5, -2, 0]], "k_point": [0.188, 0.145, 0.25]}, "large": {"atoms": 320, "nearest_image_Å": 15.9}}}, "run_times": ["search of many r²SCAN relaxations, four at a time, in the small cell, 7 runs (96 atoms): 311 to 1,147 s each on 16 vCPUs (AMD EPYC).", "r²SCAN relaxation, in the main cell, 22 runs: 22 to 117 s each on 8 vCPUs (AMD EPYC).", "HSE06 band edges, in the primitive cell (8 atoms): 8 s on 32 vCPUs (AMD EPYC).", "r²SCAN band edges, in the primitive cell, 2 runs (8 atoms): 6 to 10 s each on 32 vCPUs (AMD EPYC).", "HSE06 relaxation, in the main cell, 12 runs: 5 to 10 s each on one H100.", "r²SCAN single point, in the main cell on 2×2×2 k-points, 24 runs: 33 to 119 s each on 16 vCPUs (AMD EPYC).", "r²SCAN single point, in the main cell, 11 runs: 20 to 48 s each on 8 vCPUs (AMD EPYC).", "r²SCAN relaxation, in the large cell: 31 s on 32 vCPUs (AMD EPYC).", "r²SCAN relaxation, in the large cell, 4 runs: 5 to 10 s each on one H100."]}